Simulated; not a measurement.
{"formula": "Ca2SnO2S2", "space_group": "C2/m", "property": "relaxed structure and formation energy", "method": {"name": "r²SCAN", "program": "dft", "known_error": "On compounds other than oxides and halides in our tests, it missed measured formation enthalpies by 0.06 eV per atom and volumes by 1.6% on average. Its competing phases and elements may have used any of our builds. Put on one zero, their energies agreed within 0.13 meV per atom in nine of ten, but about one magnetic run in fifty ended in another state."}, "notes": ["A learned potential took the relaxation's first steps, and DFT finished it. No distortion of lower symmetry was looked for, except any that an order of spins or orbitals brings, so the crystal may be unstable against one.", "The values with spin–orbit coupling rest on a further run, with no atom moved. All the others leave it out.", "The hull is built from a list of measured and predicted phases of these elements, in the same method. Most of those were relaxed by a learned potential and then loosely by DFT, which in a few left the potential's cell as it was.", "Our list of phases has no other structure of this formula, so none was compared.", "The gap in r²SCAN is typically 20 to 30% too narrow, by our tests."], "values": {"formation_energy_eV_per_atom": -2.143, "energy_above_hull_meV_per_atom": 64, "cohesive_energy_eV_per_atom": 4.86, "band_gap_eV": 2.76, "gap_is_direct": false, "least_direct_gap_eV": 2.77, "density_g_per_cm3": 3.86, "volume_Å3_per_atom": 18.11, "magnetic_order": "none", "formation_energy_with_spin_orbit_eV_per_atom": -2.141, "band_gap_with_spin_orbit_eV": 2.76, "least_direct_gap_with_spin_orbit_eV": 2.77, "dimensions_of_bonding": 3, "is_polar": false, "nearest_neighbours_Å": {"Sn–O": 2.0, "Ca–O": 2.27, "Sn–S": 2.61}, "neighbours": {"Ca": "3 O (2 at 2.27 and 1 at 2.31 Å) and 5 S (2 at 3.06, 1 at 3.10 and 2 at 3.46 Å) [1 more S at 4.03 Å]", "Sn": "2 O at 2.00 Å (180° apart) and 4 S at 2.61 Å [SnO₂S₄ octahedron]", "O": "1 Sn at 2.00 Å and 3 Ca (2 at 2.27 and 1 at 2.31 Å)", "S": "2 Sn at 2.61 Å (91° apart) and 5 Ca (2 at 3.06, 1 at 3.10 and 2 at 3.46 Å)"}, "shortest_distances_of_other_pairs_Å": {"Ca–Ca": 3.54, "Ca–Sn": 3.6, "Sn–Sn": 3.71}, "lowest_mixture_of_other_formulas": [{"formula": "CaS", "space_group": "Fm-3m", "share_of_atoms": 0.571, "formation_energy_eV_per_atom": -2.461, "structure_is_from": "the Materials Project"}, {"formula": "SnO2", "space_group": "P4_2/mnm", "share_of_atoms": 0.429, "formation_energy_eV_per_atom": -1.869, "structure_is_from": "the Materials Project"}], "energy_above_that_mixture_meV_per_atom": 64}, "structure": {"cell": {"a": 11.977, "b": 3.708, "c": 6.76, "beta": 122.36}, "sites": [["Ca", "4i", 0.1956, 0, 0.7405], ["Sn", "2a", 0, 0, 0], ["O", "4i", 0.1849, 0, 0.0724], ["S", "4i", 0.436, 0, 0.6849]], "relaxed_in": "r²SCAN", "before_relaxation": {"source": "a calculated one from the Alexandria database", "space_group": "C2/m", "cell": {"a": 12.319, "b": 3.751, "c": 6.738, "beta": 122.53}, "sites": [["Ca", "4i", 0.2028, 0, 0.7422], ["Sn", "2a", 0, 0, 0], ["O", "4i", 0.1814, 0, 0.0641], ["S", "4i", 0.4308, 0, 0.6807]]}}, "notes_on_the_results": {"notes": ["Through its 3 O and 5 S, Ca shares faces with 3 Ca and 1 Sn, edges with 6 Ca and 3 Sn, and corners with 4 Ca and 4 Sn. Through its 2 O and 4 S, Sn shares faces with 2 Ca, edges with 6 Ca and 2 Sn, and corners with 8 Ca.", "The formation energy is relative to fcc Ca, grey Sn, O₂ molecules and orthorhombic S₈.", "No moments survive from a start with parallel spins.", "The band gap is indirect, from a point near k = (0, 0.45, 0) to the zone-boundary point k = (0.5, 0.5, 0). The least direct gap lies at the zone-boundary point k = (0.5, 0.5, 0). Here k is in the reciprocal axes of the conventional cell."]}, "run_times": {"relaxation_and_ground_state": ["The learned potential PET-MAD, first guess at the structure, which DFT may not use (7 atoms): 16 s on 4 vCPUs (Intel Xeon).", "r²SCAN single point, 3 runs (7 atoms): from 5 s (48 k-points) to 12 s (300 k-points) on 4 vCPUs (AMD EPYC), summing to 27 s.", "r²SCAN relaxation (7 atoms, 72 k-points, 5 steps): 9 s on 4 vCPUs (AMD EPYC).", "r²SCAN single point with band energies, 2 runs (7 atoms, 72 k-points): 7 s (bands at 25 k-points) and 13 s (bands at 127 k-points) on 4 vCPUs (AMD EPYC).", "r²SCAN+SOC single point with band energies (7 atoms, 48 k-points, bands at 12 k-points): 11 s on 4 vCPUs (AMD EPYC).", "Together these used 5.5 vCPU-minutes."]}}